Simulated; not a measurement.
{"formula": "BiNpF", "space_group": "C2/m", "property": "magnetic ground state among collinear orders", "method": {"name": "r²SCAN", "program": "dft", "known_error": "On compounds of Ce, Yb and the actinides in our tests, it told rightly whether a magnet has a net moment or is an antiferromagnet in 29 of 41, and gave moments to 30 of 43 that have no magnetic order."}, "notes": ["The moments are spins alone, and a site's is that within a sphere whose radius is about 0.4 of its atom's shortest bond.", "The values with spin–orbit coupling rest on a further run, with no atom moved and the spins started along c. All the others leave it out. A small change in an actinide's spin doesn't show that the coupling matters little.", "A partly filled 5f shell has several states in r²SCAN, and a calculation can end in one that is up to 0.1 eV per atom above the lowest, with another gap and another ranking of the magnetic orders. In our tests, r²SCAN's volumes for metals with moments on uranium, plutonium or americium ran from 6% too small to 15% too large.", "The moments on neptunium are the spins alone, without the orbital moment, which opposes the spin and is usually as large or larger. The real moments on neptunium, and their order, may be quite different, and in many such metals they vanish.", "DFT can miss strong correlation in the 5f bands of neptunium, so the real states at the Fermi level may be quite different.", "Without a U, r²SCAN can turn an insulating oxide or halide with moments into a metal.", "r²SCAN can give a metal moments that are too large, or that the real one lacks, and can choose the wrong order."], "caution": "Some of these results are doubtful; see the notes after them.", "values": {"magnetic_order": "antiferromagnetic", "kind_of_order_is_decided_in_this_method": true, "net_moment_μB_per_formula_unit": 0.0, "site_moments_μB": {"Np": [3.53, -3.53]}, "with_spin_orbit": {"sizes_of_spin_moments_μB": {"Np": 3.39}}, "without_it_on_the_same_k_points": {"sizes_of_spin_moments_μB": {"Np": 3.53}}, "list_of_orders_from_another_structure_or_filling": [{"order": "the ground state's order (spins opposed in none of the Np–Np pairs at 3.67 Å, half at 4.08 Å and none at 4.58 Å)", "energy_meV_per_magnetic_atom": -194}, {"order": "spins opposed in none of the Np–Np pairs at 3.67 Å, half at 4.08 Å and all at 4.58 Å", "energy_meV_per_magnetic_atom": -182}, {"order": "spins opposed in all of the Np–Np pairs at 3.67 Å, half at 4.08 Å and none at 4.58 Å", "energy_meV_per_magnetic_atom": -181}, {"order": "spins opposed in all of the Np–Np pairs at 3.67 Å, half at 4.08 Å and all at 4.58 Å", "energy_meV_per_magnetic_atom": -179}, {"order": "parallel spins", "energy_meV_per_magnetic_atom": 0}]}, "structure": {"cell": {"a": 14.247, "b": 4.189, "c": 5.496, "beta": 112.76}, "sites": [["Bi", "4i", 0.0863, 0, 0.4053], ["Np", "4i", 0.3812, 0, 0.076], ["F", "4i", 0.2119, 0, 0.0737]], "relaxed_in": "r²SCAN", "starting_structure": "a calculated one from the Alexandria database"}, "ground_state": {"method": "r²SCAN", "program": "dft", "energy_above_hull_meV_per_atom": 169}, "notes_on_the_results": {"notes": ["By their coarse meshes of k-points, the list's energies can be several meV off.", "The crystal's relaxation moved far from the starting structure.", "Spins are parallel out to 3.79 Å, and opposed in half of the Np–Np pairs at 4.08 Å and in all at 4.19 Å. The spins form (110) layers 0.9 to 3.0 Å apart, two up and two down.", "This is the lowest state found from 12 collinear starts. The list's distances and energies, per Np, are from rougher runs with fewer k-points, on the structure to which parallel spins first relaxed. With the two compared states relaxed and with the full k-points, this state lies 4.1 meV per Np below parallel spins. The list leaves out further states, from −18.0 up.", "Parallel spins gain 201 meV per Np by a distortion that changes the crystal's symmetry, to which an opposed order led, and the comparison allows for that. Much of that gain may come from another filling of the f orbitals, and not from the atoms' moves.", "In its magnetic order, a distortion strains the crystal by up to 2.0% and shifts atoms by up to 0.06 Å, which is averaged out in the structure that is given.", "The list is from before parallel spins gained 201 meV per Np, so its differences hold much of that gain, and aren't couplings of the spins.", "Spin–orbit coupling takes the ground state's density of states at the Fermi level from 0.03 to 0.06 per eV per atom."]}}